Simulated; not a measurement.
{"formula": "C13H10O4", "space_group": "P-1", "property": "band gap", "method": {"name": "HSE06, without phonons or spin–orbit coupling, but for the values that name the coupling", "program": "dft", "known_error": ""}, "notes": ["Coordinates of k are in the reciprocal axes of the conventional cell."], "caution": "The crystal's structure or ground state is in some doubt; see the notes after the results.", "structure": {"cell": {"a": 6.589, "b": 9.049, "c": 9.726, "alpha": 83.15, "beta": 68.56, "gamma": 69.08}, "sites": [["C", "2i", -0.0665, 0.2749, 0.4987], ["C", "2i", -0.0317, 0.3748, 0.3791], ["C", "2i", 0.013, 0.5901, 0.1481], ["C", "2i", 0.0359, 0.7085, 0.0327], ["C", "2i", 0.0893, 0.0914, 0.1368], ["C", "2i", 0.131, 0.2075, 0.0282], ["C", "2i", 0.2049, 0.44, 0.7805], ["C", "2i", 0.1179, 0.1944, 0.5467], ["C", "2i", 0.1979, 0.5088, 0.192], ["C", "2i", 0.1819, 0.3979, 0.3077], ["C", "2i", 0.2745, 0.9952, 0.1973], ["C", "2i", 0.3339, 0.214, 0.4764], ["C", "2i", 0.3656, 0.3152, 0.3589], ["H", "2i", 0.2367, 0.735, 0.4457], ["H", "2i", 0.0954, 0.1159, 0.6404], ["H", "2i", 0.2204, 0.8207, 0.9084], ["H", "2i", 0.2061, 1.0077, 0.3175], ["H", "2i", 0.2929, 0.2289, -0.0086], ["H", "2i", 0.3599, 0.5314, 0.1396], ["H", "2i", 0.3232, 0.8704, 0.1714], ["H", "2i", 0.4281, 0.0302, 0.1536], ["H", "2i", 0.4709, 0.6649, 0.6939], ["H", "2i", 0.5244, 0.8501, 0.4843], ["O", "2i", 0.101, 0.934, 0.8172], ["O", "2i", 0.2137, 0.547, 0.6664], ["O", "2i", 0.2364, 0.7332, 0.9867], ["O", "2i", 0.382, 0.3817, 0.8081]], "relaxed_in": "r²SCAN+rVV10", "starting_structure": "a measured one from the Crystallography Open Database"}, "values": {"band_gap_eV": 2.86, "gap_type": "indirect", "valence_top_at": "zone-boundary point k = (0, 0, 0.5)", "conduction_bottom_at": "zone-boundary point k = (0, 0.5, 0)", "least_direct_gap_eV": 2.92, "least_direct_gap_at": "zone-boundary point k = (0, 0, 0.5)", "band_gap_with_spin_orbit_eV": 2.86}, "ground_state": {"method": "r²SCAN+rVV10", "program": "dft", "energy_above_hull_meV_per_atom": 221, "band_gap_eV": 2.22, "magnetic_order": "none"}, "notes_on_the_results": {"notes": ["Spin–orbit coupling doesn't change the gap in r²SCAN on this structure, and so is taken not to change HSE06's.", "The remaining notes are on the crystal's structure and ground state.", "The crystal's relaxation moved far from the starting structure.", "Its volume ends 7% smaller than in the measured structure from which it began. The calculation leaves out thermal and zero-point expansion."]}, "run_times": {"this_property": ["HSE06 single point with band energies (54 atoms, 24 k-points, bands at 5 k-points): 29 s on 32 vCPUs (AMD EPYC).", "r²SCAN single point, 2 runs (54 atoms): 8 s (24 k-points) and 11 s (90 k-points) on 16 vCPUs (AMD EPYC).", "r²SCAN single point with band energies, 3 runs (54 atoms, 24 k-points): from 7 s (bands at 15 k-points) to 34 s (bands at 92 k-points) on 16 vCPUs, summing to 55 s.", "r²SCAN+SOC single point with band energies (54 atoms, 24 k-points, with a search for the band edges over many further k-points): 21 s on 16 vCPUs (AMD EPYC).", "Together these used 41 vCPU-minutes.", "Of these, the runs added for a study of the band edges with spin–orbit coupling (methods run: r²SCAN, r²SCAN+SOC) used 25 vCPU-minutes.", "A calculation may also rest on runs that weren't added for it."]}}